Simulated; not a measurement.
{"formula": "Ba2PdCu3", "space_group": "Fmmm", "property": "plasma frequency and Fermi velocity", "method": {"name": "r²SCAN", "program": "The DFT code and BoltzTraP2 26.3.1", "known_error": "In our tests on 28 metals, its plasma frequencies missed the measured ones by 13% in the median and were mostly too high, most of all in the magnets Fe and FeSn, at 1.7 and 2.6 times the measured."}, "notes": ["BoltzTraP2 interpolated the bands from 2178 irreducible k-points. The sums over the Fermi surface are at 300 K, without spin–orbit coupling. The plasma frequency is Drude's, unscreened. All electrons are taken to have one mean free path λ, which isn't calculated. Correlations that make electrons heavier are left out."], "structure": {"cell": {"a": 8.751, "b": 8.958, "c": 15.157}, "sites": [["Ba", "8f", 0.25, 0.25, 0.25], ["Ba", "8h", 0, 0.2468, 0], ["Pd", "8i", 0, 0, 0.1662], ["Cu", "8i", 0, 0, 0.3365], ["Cu", "16n", 0.2444, 0, 0.4183]], "relaxed_in": "r²SCAN", "starting_structure": "a calculated one from the Alexandria database"}, "values": {"plasma_frequency_eV": 3.66, "rms_fermi_velocity_1e5_m_per_s": 5.68, "resistivity_times_mean_free_path_1e-16_ohm_m2": 22.1, "lowest_plasma_frequency_eV": 2.98, "highest_plasma_frequency_eV": 4.02, "resistivity_times_mean_free_path_along_best_axis_1e-16_ohm_m2": 18.3, "resistivity_times_mean_free_path_along_worst_axis_1e-16_ohm_m2": 33.9}, "ground_state": {"method": "r²SCAN", "program": "dft", "energy_above_hull_meV_per_atom": 57, "magnetic_order": "none"}, "notes_on_the_results": {"notes": ["The plasma frequency is 4.02 eV along a, 3.89 along c and 2.98 along b, with a root mean square of 3.66. On their own k-mesh, these sums have 0.39 states per eV and atom at the Fermi level.", "The resistivity times λ is 18.3 × 10⁻¹⁶ Ω m² along a, 19.5 along c and 33.9 along b, with a harmonic mean of 22.1."]}, "run_times": {"this_property": ["r²SCAN single point with band energies, 11 runs (12 atoms, 147 k-points): from 11 s (bands at 50 k-points) to 59 s (bands at 726 k-points) on 16 vCPUs, summing to 7.0 min.", "BoltzTraP2, band interpolation and Boltzmann transport, 5 runs (12 atoms): from 5 s (5 bands, 50 irreducible k-points) to 37 s (6 bands, 2,178 irreducible k-points) on 4 vCPUs (AMD EPYC), summing to 62 s.", "Together these used 1.9 vCPU-hours."]}}